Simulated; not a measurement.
{"formula": "Ca2Au4AlSi3", "space_group": "P-4m2", "property": "electric field gradients and quadrupole couplings", "method": {"name": "r²SCAN", "program": "dft", "known_error": "These runs use's own PAW data, which differ from the ground state's."}, "notes": ["The gradients are for atoms at rest. Vzz is the tensor's principal value of largest size. A coupling is the size of eQVzz/h, for the isotope's tabulated quadrupole moment Q (Stone, IAEA, INDC(NDS)-0833, 2021). A site's number counts its element's sites in the structure's order.", "Spin–orbit coupling is left out, which can move the gradients at and beside Au. In our tests it moved some heavy elements' by next to nothing, and Bi's in Bi₂Se₃ by over half."], "caution": "Some of these results are doubtful; see the notes after them.", "structure": {"cell": {"a": 4.234, "c": 10.625}, "sites": [["Ca", "2g", 0, 0.5, 0.242], ["Au", "1a", 0, 0, 0], ["Au", "1b", 0.5, 0.5, 0], ["Au", "2g", 0, 0.5, 0.6359], ["Al", "1c", 0.5, 0.5, 0.5], ["Si", "1d", 0, 0, 0.5], ["Si", "2g", 0, 0.5, 0.8652]], "relaxed_in": "r²SCAN", "starting_structure": "a calculated one from the Alexandria database"}, "values": {"sites": {"Ca": {"Vzz_1e21_V_per_m2": 1.07, "asymmetry": 0.66, "isotope": "43Ca", "quadrupole_coupling_size_MHz": 1.05, "highest_NQR_line_MHz": 0.215}, "Au1": {"Vzz_1e21_V_per_m2": -7.25, "asymmetry": 0.0, "Vzz_axis": "along c", "isotope": "197Au", "quadrupole_coupling_size_MHz": 95.9, "highest_NQR_line_MHz": 48.0}, "Au2": {"Vzz_1e21_V_per_m2": -6.32, "asymmetry": 0.0, "Vzz_axis": "along c", "isotope": "197Au", "quadrupole_coupling_size_MHz": 83.6, "highest_NQR_line_MHz": 41.8}, "Au3": {"Vzz_1e21_V_per_m2": -9.62, "asymmetry": 0.69, "Vzz_axis": "along c (towards a neighbouring Si)", "isotope": "197Au", "quadrupole_coupling_size_MHz": 127, "highest_NQR_line_MHz": 68.5}, "Al": {"Vzz_1e21_V_per_m2": -1.78, "asymmetry": 0.0, "isotope": "27Al", "quadrupole_coupling_size_MHz": 6.31, "highest_NQR_line_MHz": 1.89}, "Si1": {"Vzz_1e21_V_per_m2": -1.27, "asymmetry": 0.0}, "Si2": {"Vzz_1e21_V_per_m2": 0.23, "asymmetry": 0.26}}}, "ground_state": {"method": "r²SCAN", "program": "dft", "energy_above_hull_meV_per_atom": 11, "magnetic_order": "none"}, "notes_on_the_results": {"notes": ["By Löwdin's projections in the DFT code, Au1's d orbitals hold 9.58 electrons, and dxy + dx²−y² − (dxz + dyz)/2 − dz² is +0.03, with z along the axis of Vzz; Au2's d orbitals hold 9.58 electrons, and dxy + dx²−y² − (dxz + dyz)/2 − dz² is +0.03, with z along the axis of Vzz; Au3's d orbitals hold 9.52 electrons, and dxy + dx²−y² − (dxz + dyz)/2 − dz² is +0.01, with z along the axis of Vzz. These counts move charge from anions to cations, so they compare only between sites with like neighbours, and to about 0.03 electron. A positive imbalance makes Vzz more positive, but uneven p orbitals, which aren't counted, often outweigh it.", "The gradient at Au1, Au2 and Au3 is less sure than the known error says. Those of linear gold(I) were 11 to 38% too small, and those of square-planar gold(III) up to 1.9 mm/s off, most of all where the measured one is near zero.", "At Ca, Al, Si1 and Si2, a coarser mesh of k-points may change the gradient by up to a quarter, or by 0.04 × 10²¹ V/m² where it is small."]}, "run_times": {"this_property": ["r²SCAN single point with electric field gradients (10 atoms, 2,000 k-points): 2.8 min on 4 vCPUs (Intel Xeon).", "r²SCAN single point with electric field gradients on a coarser k-mesh as a check (10 atoms, 968 k-points): 78 s on 4 vCPUs (Intel Xeon).", "r²SCAN single point (10 atoms, 486 k-points): 29 s on 4 vCPUs (AMD EPYC).", "Together these used 18 vCPU-minutes."]}}